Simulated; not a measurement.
{"fragment": "SiHCl3", "formula": "SiHCl3", "covered_by": "Cl*, 12 in the cell, or 7.9 a nm²", "face": "TaSi₂(10-12)", "about": "Part of a network of reactions for the thermal atomic layer deposition of TaSi2 on itself. The slab was cut from the crystal at rev-vdW-DF2's lattice (a = 4.800, c = 6.586 Å), and is 7.6 Å thick, with its lowest 52% of atoms held and Si outermost. In rev-vdW-DF2 it had the lowest surface energy of 24 endings of 6 low-index faces that aren't polar, each in its smallest cell, at chemical potentials midway between those of the film's equilibria with its two neighbouring solids. In rev-vdW-DF2's tests of this slab with Cl, CO and an adatom, a finer k-mesh than the energies' moved an energy of adsorption by up to 0.009 eV (0.6%), a wider cell (where the site was the same) by 0.01 eV (0.7%), and more held layers by 0.06 eV (3.8%), where the percentages are of those energies' mean size.", "method": "Plane-wave PAW DFT in our DFT code. rev-vdW-DF2 made the structures and vibrations, from starts that learned potentials proposed, and r²SCAN+rVV10, optB88-vdW and RPBE are single points on those structures. optB88-vdW is close kin to rev-vdW-DF2, so their agreement shows little. RPBE has no dispersion, so it binds large fragments too weakly, to the slab and to each other. A star marks what is adsorbed. Energies are electronic, with no zero-point energy unless they say so. PET-MAD ran with D3 dispersion. The slab is Ta27Si60, with its lowest 45 atoms held, in a cell of 1.53 nm² by 27.5 Å, with a dipole correction. Its k-mesh is 2×2 shifted for structures and 3×3 shifted for energies, which are extrapolated from a Gaussian smearing of 0.2 eV. Each energy had a search for lower electronic states. rev-vdW-DF2's also tested for a magnet, and the other methods have spin only where it found one. In a bond or a structure the slab's atoms are marked (s) and the layer's (l), and z is from the slab's highest atom under the layer alone. Atoms count as bonded within 1.22 times the sum of their covalent radii plus 0.1 Å, and hollows of different stacking aren't told apart. Wavenumbers are with the slab held still, so by the reduced mass the stretch of a bond to one of its atoms is too low, by up to about half where that atom is much the lighter. The layer is held still too, so the stretch of a heavy atom's bond to one of its light atoms can be several times too low. The layer's copies are spectators, and whatever the equation names is added to them. Every structure has that same count, which stay whole on the slab but are arranged anew, and its energy is taken against the layer alone, as its own search arranged it, which needn't be the lowest way. What is added can squeeze the spectators into the rest of a small cell, which can cost more than on a wide face at this coverage. Only a metal atom that is added, bare or in a complex, may bond to spectators, and not if one of its ligands is their like. Any other bond to one counts as another species, and so as another step. Whether such a layer would form, or last at a process's temperature, isn't tested here.", "the_layer_alone_in_rev-vdW-DF2": {"copies_by_their_bonds": {"Cl to 1 Si and 1 Ta": 6, "Cl to 1 Si": 5, "Cl to 2 Ta": 1}, "it_rebuilds_the_face": "It moves atoms of the slab by up to about 1.3 Å."}, "known_errors": ["Against 9 binding energies of H, O and small molecules on Ru, Rh and Ir, derived from measurements, the mean absolute error was 0.33 eV (29% of the mean size) in rev-vdW-DF2, 0.49 (43%) in r²SCAN+rVV10, 0.33 (29%) in optB88-vdW and 0.29 (25%) in RPBE. In rev-vdW-DF2, all of them were too strong. RPBE's error is mostly that of NH₃ and two alkanes, which it binds too weakly or not at all. In rev-vdW-DF2, 7 differences between them of over 0.2 eV (0.61 on average) were 25% off, and 100% had the right sign. So rev-vdW-DF2 missed our pass mark (0.2 eV and 25%, with differences under 50% off and 85% right in sign). Trends between faces are barely tested. No measured case had a halogen, a precursor or a large ligand, or was on Mo or a compound.", "That check is of clean faces. Among spectators only two values were checked, water's binding among O on Ru and CO's barrier to burning among O on Rh (with 0.44 of a layer, against the measured 0.5), and the mean absolute error was 0.18 eV (20% of the mean size) in rev-vdW-DF2, 0.33 (37%) in r²SCAN+rVV10, 0.18 (21%) in optB88-vdW and 0.27 (30%) in RPBE. These are too few for a pass.", "A lower arrangement may exist. A fragment that is no step's reactant has seldom had such a start.", "Of 161 random states and tops on covered faces, a search twice as long from another seed found one lower by over 0.1 eV for 29 (18%), by 1.12 eV at most, and only a higher one for 25. It found one for 1 of the 2 that had none.", "In 14 random cases with no spin in the narrower cells, VASP's r²SCAN+rVV10 gave the saddles' heights over their two ends within 0.008 eV of this program's on average (1.0% of their mean size), and 0.04 eV at worst."], "search": "The learned potential PET-MAD relaxed 112 starts, and then 64 changes to the lowest. The starts brought the free molecule down onto the layer or into a hole in it, or took its poses from the clean face, so a lower form may lie behind a barrier. One more had DFT's state on the clean face, held while the spectators settled. Some were set aside, as one of the slab's atoms left its site (11 starts). Another learned potential relaxed the lowest again. DFT relaxed 4 of the proposed structures.", "reaction": "SiHCl3(g) → SiHCl3*", "its_energy_eV": {"covered": {"rev-vdW-DF2": -0.29, "r²SCAN+rVV10": -0.31, "optB88-vdW": -0.41, "RPBE": 0.2, "range": "0.61 eV, 202% of their mean size (0.12 eV without RPBE)", "signs": "differ, but only by RPBE's"}, "clean": {"rev-vdW-DF2": -0.4, "r²SCAN+rVV10": -0.41, "optB88-vdW": -0.51, "RPBE": 0.22}}, "rise_from_the_clean_face_eV": {"rev-vdW-DF2": 0.11, "r²SCAN+rVV10": 0.1, "optB88-vdW": 0.1, "RPBE": -0.02, "range": "0.13 eV, of values near zero (0.01 eV without RPBE)", "signs": "too near zero to tell"}, "in_rev-vdW-DF2": {"bonded": "it lies clear of the slab", "bonded_on_the_clean_face": "no bond to the slab", "bonds_to_the_slab_Å": "none, and the nearest contact is 3.32 Å", "own_bonds_Å": {"Cl1–Si2": 2.04, "Si2–H3": 1.48, "Si2–Cl4": 2.04, "Si2–Cl5": 2.05}, "bader_charge_e": 0.0, "bader_charges_e": {"Cl1": -0.72, "Si2": 2.81, "H3": -0.62, "Cl4": -0.73, "Cl5": -0.73}, "work_function_eV": {"the_layer_alone": 5.4, "with_it": 5.53}, "wavenumbers_cm-1": "8 15 18 36 42 49 165 165 240 467 569 573 771 780 2238", "to_the_nearest_spectators_Å": ["Cl5–Cl(l) 3.79", "Si2–Cl(l) 3.89", "Si2–Cl(l) 3.90"], "structure_Å": "Cl1 0.00 0.00 4.73; Si2 1.91 -0.43 4.16; H3 2.01 -0.40 2.69; Cl4 2.44 -2.29 4.84; Cl5 3.19 0.97 4.93; Cl(l) 4.20 1.35 1.30; Cl(l) -0.26 -2.75 1.92; Cl(l) -0.17 0.67 1.06"}, "doubts": ["Some of these results are doubtful; see the notes after them."], "notes_on_the_results": {"doubts": ["SiHCl3*, with the layer, moves an atom of the slab by about 1.27 Å, so it doesn't simply lie on the face as that was cut.", "In rev-vdW-DF2 3 of 5 starts of SiHCl3* on the clean face didn't stay as they were. The lowest of those became SiCl3* + H*, 0.55 eV below the given state, which may be short-lived."]}, "run_times": ["a search for a fragment's layers with the learned potential PET-MAD (108 atoms): 3,490 s on 16 vCPUs (AMD EPYC).", "anneals by molecular dynamics, and relaxations with a learned potential, and not DFT (99 atoms): 97 s on one shared H100.", "relaxations with a learned potential, and not DFT, 2 runs (99 to 104 atoms): 1 to 2 s each on one shared H100.", "rev-vdW-DF2 relaxation of a slab in our DFT code, 9 runs (99 to 104 atoms): 95 to 1,185 s each on 16 vCPUs (AMD EPYC, Intel Xeon).", "rev-vdW-DF2 single point on a slab in our DFT code, with a search for lower electronic states, 6 runs (99 to 104 atoms): 81 to 847 s each on 16 vCPUs (AMD EPYC, Intel Xeon).", "a search for a fragment's poses with the learned potential PET-MAD (92 atoms): 491 s on 16 vCPUs (AMD EPYC).", "a search for a fragment's poses among spectators with the learned potential PET-MAD (104 atoms): 848 s on 16 vCPUs (AMD EPYC).", "a search for spectators' places around a held fragment with the learned potential PET-MAD (104 atoms): 249 s on 16 vCPUs (Intel Xeon).", "r²SCAN+rVV10 single point on a slab in our DFT code, with a search for lower electronic states, 3 runs (99 to 104 atoms): 159 to 391 s each on 16 vCPUs (AMD EPYC, Intel Xeon).", "optB88-vdW single point on a slab in our DFT code, with a search for lower electronic states, 3 runs (99 to 104 atoms): 103 to 115 s each on 16 vCPUs (Intel Xeon).", "RPBE single point on a slab in our DFT code, with a search for lower electronic states, 3 runs (99 to 104 atoms): 70 to 109 s each on 16 vCPUs (AMD EPYC, Intel Xeon).", "rev-vdW-DF2 force constants of an adsorbate by finite differences in our DFT code (104 atoms): 1,154 s on 16 vCPUs (Intel Xeon)."]}